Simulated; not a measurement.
{"formula": "Nd3WO6(BO3)", "space_group": "P6_3", "property": "relaxed structure and formation energy", "method": {"name": "r²SCAN", "program": "our DFT code", "known_error": "On compounds of trivalent lanthanides with 4f in the core in our tests, it missed measured volumes by 1.5% and five formation enthalpies by 0.1 eV per atom on average. Its competing phases and elements may have used one too. Put on one zero, their energies agreed within 0.13 meV per atom in nine of ten, but about one magnetic run in fifty ended in another state."}, "notes": ["A learned potential took the relaxation's first steps, and DFT finished it. No distortion of lower symmetry was looked for, except any that an order of spins or orbitals brings, so the crystal may be unstable against one.", "The values with spin–orbit coupling rest on a further run, with no atom moved. All the others leave it out. In our tests on six compounds, our DFT code and VASP differed by 0.01 eV per atom on average in the coupling's effect on the formation energy.", "The hull is built from a list of measured and predicted phases of these elements, in the same method. Most of those were relaxed by a learned potential and then loosely by DFT, which in a few left the potential's cell as it was.", "A label such as O1 counts that element's sites, in the structure's order.", "Our list of phases has no other structure of this formula, so none was compared.", "Nd is calculated as trivalent, with its 4f electrons held in the core, so their moment and levels are left out. Its PAW file is pslibrary's, regenerated with an added f projector that was set by agreement with VASP.", "Holding 4f in the core leaves false steps in formation energy from one lanthanide to the next. In our tests against measurement, and relative to La₂O₃, the sesquioxides in plain r²SCAN are bound too weakly by 0.4 eV for each Pr, 0.25 for Nd and 0.1 for Sm, and too strongly by up to 0.1 for Tb to Er and 0.2 for Tm. Gd's and Lu's, with 4f in the valence, are 0.15 and 0.2 too weak on that scale. The steps are smaller in alloys. The energy above the hull mostly cancels these steps. A frozen 4f shell overstates the lanthanides' contraction. In our r²SCAN tests against measured cells, insulators' volumes were typically 2% too large with Pr or Nd and 1 to 2% too small with Dy to Tm, against 0.5% too large with Y, La or Lu.", "The gap in r²SCAN is usually too narrow, but the 4f levels that are left out, above all Pr's and Tb's, can really lie inside a wide gap, and make the real one narrower still.", "Its values with spin–orbit coupling are our DFT code's without it, plus the changes that VASP finds in r²SCAN, since our DFT code can't add it with our PAW files that hold 4f electrons in the core."], "values": {"formation_energy_eV_per_atom": -3.272, "energy_above_hull_meV_per_atom": 0, "band_gap_eV": 3.81, "gap_is_direct": false, "least_direct_gap_eV": 3.84, "density_g_per_cm3": 7.05, "volume_Å3_per_atom": 12.98, "magnetic_order_without_4f_moments": "none", "formation_energy_with_spin_orbit_eV_per_atom": -3.257, "band_gap_with_spin_orbit_eV": 3.75, "least_direct_gap_with_spin_orbit_eV": 3.77, "dimensions_of_bonding": 3, "is_polar": true, "nearest_neighbours_Å": {"B–O": 1.37, "W–O": 1.88, "Nd–O": 2.35}, "neighbours": {"Nd": "8 O at 2.35 to 2.63 Å [1 more O at 3.41 Å]", "W": "6 O (3 at 1.88 and 3 at 1.98 Å)", "B": "3 O at 1.37 Å", "O1": "1 B at 1.37 Å and 3 Nd (1 at 2.43, 1 at 2.55 and 1 at 2.63 Å)", "O2": "1 W at 1.98 Å and 3 Nd (1 at 2.45, 1 at 2.51 and 1 at 2.57 Å)", "O3": "1 W at 1.88 Å and 2 Nd at 2.35 and 2.37 Å"}, "shortest_distances_of_other_pairs_Å": {"Nd–W": 3.54, "Nd–Nd": 3.96}, "lowest_mixture_of_other_formulas": [{"formula": "Nd2WO6", "space_group": "C2/c", "share_of_atoms": 0.643, "formation_energy_eV_per_atom": -3.225, "structure_is_from": "the Materials Project"}, {"formula": "NdBO3", "space_group": "Pnma", "share_of_atoms": 0.357, "formation_energy_eV_per_atom": -3.294, "structure_is_from": "the Materials Project"}], "energy_above_that_mixture_meV_per_atom": -22}, "structure": {"cell": {"a": 8.709, "c": 5.532}, "sites": [["Nd", "6c", 0.0841, 0.3589, 0], ["W", "2b", "1/3", "2/3", 0.4588], ["B", "2a", 0, 0, 0.3425], ["O", "6c", 0.046, 0.1755, 0.3505], ["O", "6c", 0.1389, 0.621, 0.2329], ["O", "6c", 0.2003, 0.7288, 0.6615]], "relaxed_in": "r²SCAN", "before_relaxation": {"source": "a calculated one from the Materials Project", "space_group": "P6_3", "cell": {"a": 8.799, "c": 5.593}, "sites": [["Nd", "6c", 0.0804, 0.3563, 0], ["W", "2b", "1/3", "2/3", 0.4565], ["B", "2a", 0, 0, 0.3347], ["O", "6c", 0.0481, 0.1755, 0.343], ["O", "6c", 0.1352, 0.6154, 0.2328], ["O", "6c", 0.206, 0.7398, 0.6591]]}}, "measured": ["The measured magnetic order is antiferromagnetic, with k = (0, 0, 1/3), at 0.055 K, by neutron diffraction, on a single crystal (Flavián et al., arXiv:2301.05555, 2023). The calculation holds the 4f electrons of Nd in the core, and so leaves out their moments.", "The measured Néel temperature is 0.3 K, by heat capacity, on a single crystal (Flavián et al., arXiv:2301.05555, 2023). The calculation holds the 4f electrons of Nd in the core, and so leaves out their moments.", "The measured effective moment of the f ion is 3.77 μB, along c, fitted from 200 to 300 K, from a Curie–Weiss fit, on a single crystal (Flavián et al., arXiv:2301.05555, 2023).", "The measured effective moment of the f ion is 3.76 μB, in the basal plane, fitted from 200 to 300 K, from a Curie–Weiss fit, on a single crystal (Flavián et al., arXiv:2301.05555, 2023).", "A real order can be non-collinear, or repeat over a longer distance than any of the few arrangements that are calculated."], "notes_on_the_results": {"notes": ["Through its 8 O, Nd shares edges with 4 Nd, 2 W and 1 B, and corners with 6 Nd, 1 W and 1 B. Through its 6 O, W shares edges with 6 Nd, and corners with 3 Nd. Through its 3 O, B shares edges with 3 Nd, and corners with 3 Nd.", "The formation energy is relative to double hcp Nd, bcc W, α-rhombohedral B and O₂ molecules.", "The relaxed crystal is itself among the listed phases, one from the Materials Project, and the Materials Project or the COD lists a sample in its space group.", "No moments survive from a start with parallel spins.", "The band gap is indirect, from M to Γ. The least direct gap lies at a point near k = (0, 0, 0.04). Here k is in the reciprocal axes of the conventional cell.", "In VASP's r²SCAN, the gap with spin–orbit coupling is 3.76 eV, against 3.82 eV without it."]}, "run_times": {"relaxation_and_ground_state": ["The learned potential PET-OMat, first guess at the structure, which DFT may not use (28 atoms): 9 s on 4 vCPUs (AMD EPYC).", "Our DFT code, r²SCAN single point (28 atoms, 36 k-points, spin-polarised): 36 s on 4 vCPUs (AMD EPYC).", "Our DFT code, r²SCAN single point (28 atoms, 175 k-points): 15 s on 16 vCPUs (AMD EPYC).", "Our DFT code, r²SCAN relaxation (28 atoms, 36 k-points, 8 steps): 19 s on 16 vCPUs (AMD EPYC).", "Our DFT code, r²SCAN single point with band energies, 2 runs (28 atoms, 36 k-points): 21 s (bands at 53 k-points) and 22 s (bands at 31 k-points) on 16 vCPUs (AMD EPYC).", "Our DFT code, r²SCAN single point with band energies (28 atoms, 36 k-points, bands at 6 k-points): 28 s on 4 vCPUs (AMD EPYC)."]}}